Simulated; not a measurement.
{"formula": "ScPd4Cu", "space_group": "Cmmm", "property": "orbital make-up of the electronic states", "method": {"name": "r²SCAN, with Löwdin's projections of the states", "program": "our DFT code", "known_error": "In our tests on 61 crystals, our DFT code and VASP agreed within 0.05 eV on a centre and 1 point on a share nine times in ten, but another choice of orbitals often changes a share by 10 to 60% of itself, and typically moves a centre by 0.1 eV, or by 0.3 for an early metal's d and 0.7 for a metal's p."}, "notes": ["Our DFT code projects the states on free atoms' orbitals, made orthogonal by Löwdin's method, and our own script averages over energy, so counts and shares are approximate.", "A shell's centre is the mean energy of the middle 80% of its filled states, over all its element's atoms, and its marks are the means around their 10% and 90% points. Its count includes its share of the bonds, so a formally empty shell has one too.", "Energies are from the Fermi level, and states are counted down to −12 eV, or −17 for Sc 3d. A shell may have gaps between its marks, so its centre is a mean and needn't be a level. Weight in a distant band can pull a mark far out, and the centre too.", "Densities of states are of both spins, and are converged to about 5%, except beside narrow peaks and in dips. Those at the Fermi level are averaged over about 0.1 eV, so beside a steep edge they take in its tail.", "The d shell of Sc is wide enough to take in part of the neighbours' states, so its weight in the filled states and at the Fermi level can be too high."], "caution": "Some of these results are doubtful; see the notes after them.", "structure": {"cell": {"a": 4.018, "b": 11.186, "c": 3.995}, "sites": [["Sc", "2a", 0, 0, 0], ["Pd", "4i", 0, 0.3406, 0], ["Pd", "4j", 0, 0.1622, 0.5], ["Cu", "2c", 0.5, 0, 0.5]], "relaxed_in": "r²SCAN", "starting_structure": "a calculated one from the Alexandria database"}, "values": {"filled_shells": {"Sc 3d": {"electrons_per_atom": 1.7, "centre_eV": -2.95, "lower_mark_eV": -4.8, "upper_mark_eV": -0.8}, "Pd 4d": {"electrons_per_atom": 9.4, "centre_eV": -2.83, "lower_mark_eV": -4.6, "upper_mark_eV": -1.1}, "Cu 3d": {"electrons_per_atom": 9.7, "centre_eV": -2.68, "lower_mark_eV": -4.0, "upper_mark_eV": -1.4}}, "states_at_the_fermi_level_per_eV_per_atom": 0.31, "mean_states_per_eV_per_atom_in_ranges_from_the_fermi_level": {"−1.5 to 0 eV": 1.04, "−0.3 to 0 eV": 0.29, "0 to 0.3 eV": 0.37, "0 to 1.5 eV": 0.34}, "shares_at_the_fermi_level_percent": {"Pd 4d": 40, "Sc 3d": 13, "Cu 3d": 5, "the rest": 42}, "states_at_the_fermi_level_per_eV_per_atom_of_its_element": {"Sc 3d": 0.24, "Pd 4d": 0.19, "Cu 3d": 0.087}}, "ground_state": {"method": "r²SCAN", "program": "our DFT code", "energy_above_hull_meV_per_atom": 59, "magnetic_order": "none"}, "notes_on_the_results": {"notes": ["Within 1.5 eV of the Fermi level the density of states, per eV and atom and averaged over about 0.1 eV, is highest (1.78) at the lower end of that range. Within 1.5 eV of the Fermi level it is lowest (0.25) at +0.90 eV.", "The rest of the states lies in shells that aren't named, such as most elements' outer s, or in no orbital, as between the atoms. At the Fermi level it is so large that the named shells are a poor description. Most metals' empty p shells aren't projected on, so their neighbours' counts and shares take in part of that weight."]}, "run_times": {"this_property": ["Our DFT code, r²SCAN single point with density of states (6 atoms, 9×9×9 k-mesh, 17×17×17 k-mesh for the density of states): 21 s on 16 vCPUs (AMD EPYC)."]}}